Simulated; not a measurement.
{"formula": "CsBiMnSe3", "space_group": "Cmcm", "property": "effective masses", "method": {"name": "r²SCAN+rVV10 without spin–orbit coupling or phonons, as the bare bands' conductivity masses, averaged over each edge's carriers at 300 K", "program": "The DFT code and BoltzTraP2 26.3.1", "known_error": "We have no test on magnets, whose masses depend strongly on the functional."}, "notes": ["A carrier's mass is the harmonic mean over directions.", "The distance to the next band is the least at one k-point, among the states within 0.1 eV of the edge.", "The masses are averaged over magnetic domains.", "Spin–orbit coupling on its heavy atoms can change the masses markedly.", "The moments are held in their order, which a real crystal may have lost at 300 K. Another order, even of nearly the same energy, can halve or double a heavy mass.", "The remaining notes are on the crystal's structure and ground state.", "Without spin–orbit coupling, the gap in r²SCAN+rVV10 of a compound of Pb, Bi or Po can be far wider than the real one, as it is in PbTe and Bi₂Te₃.", "With spin–orbit coupling a gap in r²SCAN+rVV10 is usually too narrow, so it needn't be nearer the real one than the gap without.", "r²SCAN+rVV10 can choose the wrong magnetic order, or give one to a crystal that really has none."], "caution": "The crystal's structure or ground state is in some doubt; see the notes after the results.", "structure": {"cell": {"a": 4.235, "b": 15.793, "c": 11.247}, "sites": [["Cs", "4c", 0, 0.2607, 0.25], ["Bi", "4a", 0, 0, 0], ["Mn", "4c", 0, 0.5404, 0.25], ["Se", "4c", 0, 0.9461, 0.25], ["Se", "8f", 0, 0.3767, 0.5589]], "relaxed_in": "r²SCAN+rVV10", "starting_structure": "a calculated one from the Open Quantum Materials Database"}, "values": {"electron_mass_mₑ": 0.27, "electron_masses_by_direction_mₑ": {"along c": 0.092, "along a": 9.4, "along b": 20}, "electron_density_of_states_mass_mₑ": 2.5, "effective_density_of_conduction_states_at_300_K_per_cm3": 9.8e+19, "distance_to_the_next_conduction_band_of_its_spin_eV": 0.0, "hole_mass_mₑ": 0.77, "hole_masses_by_direction_mₑ": {"along c": 0.44, "along a": 0.8, "along b": 2.9}, "hole_density_of_states_mass_mₑ": 1.1, "effective_density_of_valence_states_at_300_K_per_cm3": 3e+19, "distance_to_the_next_valence_band_of_its_spin_eV": 0.08}, "ground_state": {"method": "r²SCAN+rVV10", "program": "dft", "energy_above_hull_meV_per_atom": 28, "magnetic_order": "antiferromagnetic"}, "notes_on_the_results": {"notes": ["The magnetic cell is twice as large as the crystal's primitive cell. That folds the bands, so the next band can be the same one, brought from another wavevector.", "The remaining notes are on the crystal's structure and ground state.", "The ground state's band edges weren't searched for again with spin–orbit coupling, so its gap with that may be too wide."]}, "run_times": {"this_property": ["r²SCAN+rVV10 single point with band energies, 7 runs (24 atoms, 60 k-points, spin-polarised): from 56 s (bands at 2 k-points) to 9.6 min (bands at 320 k-points) on 16 vCPUs (Intel Xeon), summing to 40 min.", "BoltzTraP2, band interpolation and Boltzmann transport (24 atoms, 16 bands, 686 irreducible k-points): 18 s on 4 vCPUs (AMD EPYC).", "Together these used 11 vCPU-hours."]}}